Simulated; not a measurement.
{"formula": "Mg4Rh2AgAu", "space_group": "R-3m", "property": "Mössbauer parameters", "of": {"nucleus": "197Au"}, "method": {"name": "r²SCAN", "program": "dft", "known_error": "Those of linear gold(I) were 11 to 38% too small, and those of square-planar gold(III) up to 1.9 mm/s off, most of all where the measured one is near zero."}, "notes": ["Spin–orbit coupling is left out, which can move the gradients at and beside Au. In our tests it moved some heavy elements' by next to nothing, and Bi's in Bi₂Se₃ by over half.", "The line was fitted to shifts from −1.47 to +2.45 mm/s, so one outside that range may be further off."], "values": {"sites": {"Au": {"isomer_shift_mm_per_s": null, "quadrupole_splitting_mm_per_s": 0.01}}}, "structure": {"cell": {"a": 4.483, "c": 21.971}, "sites": [["Mg", "6c", 0, 0, 0.1254], ["Mg", "6c", 0, 0, 0.3754], ["Rh", "6c", 0, 0, 0.2501], ["Ag", "3a", 0, 0, 0], ["Au", "3b", 0, 0, 0.5]], "relaxed_in": "r²SCAN", "starting_structure": "a calculated one from the Alexandria database"}, "ground_state": {"method": "r²SCAN", "program": "dft", "energy_above_hull_meV_per_atom": 28, "magnetic_order": "none"}, "notes_on_the_results": {"notes": ["The parameters are for atoms at rest. Velocities are for the γ ray of 77.3 keV. The splitting has the sign of eQVzz, for the ground level's tabulated quadrupole moment Q of +547 mb (Stone, IAEA, INDC(NDS)-0833, 2021).", "At Au the isomer shift comes out as +3.53 mm/s.", "At Au, a coarser mesh of k-points changes the quadrupole splitting by 0.01 mm/s.", "So its gradient, in 10²¹ V/m², isn't given as a value: Vzz = +0.115 along c (towards a neighbouring Mg) and η = 0.", "By Löwdin's projections in the DFT code, Au's d orbitals hold 9.80 electrons, and dxy + dx²−y² − (dxz + dyz)/2 − dz² is 0.00, with z along the axis of Vzz. These counts move charge from anions to cations, so they compare only between sites with like neighbours, and to about 0.03 electron. A positive imbalance makes Vzz more positive, but uneven p orbitals, which aren't counted, often outweigh it.", "The isomer shift is against a source in Pt, from the density at the nucleus by a straight line that is fitted to the measured shifts of 12 sites. It misses those by nearly a fifth of their range, so the shift isn't given as a value."]}, "run_times": {"this_property": ["r²SCAN single point with electric field gradients (8 atoms, 2,916 k-points): 40 s on 4 vCPUs (Intel Xeon).", "r²SCAN single point with electric field gradients on a coarser k-mesh as a check (8 atoms, 1,372 k-points): 50 s on 4 vCPUs (Intel Xeon).", "r²SCAN single point (8 atoms, 864 k-points): 22 s on 4 vCPUs (AMD EPYC).", "Together these used 7.5 vCPU-minutes."]}}